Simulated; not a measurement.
{"formula": "SrCr2O4", "space_group": "Pmmn", "property": "a calculation that gave no result", "of": {"calculation": "a search for hops in a learned potential", "settings": {"ion": "O", "by": "interstitial"}}, "method": {"name": "a search for hops in a learned potential, for the crystal as relaxed in r²SCAN+U (U = 1 eV on Cr)", "program": "UPET 0.3.1, and the DFT code"}, "notes": ["The remaining notes are on the crystal's structure and ground state.", "In our tests on oxides, the gap in r²SCAN with a U missed measured ones by 0.5 eV on average, and was about as often too wide as too narrow.", "r²SCAN+U can choose the wrong magnetic order, or give one to a crystal that really has none."], "caution": "The crystal's structure or ground state is in some doubt; see the notes after the results.", "structure": {"origin_choice": 2, "cell": {"a": 5.88, "b": 11.648, "c": 5.133}, "sites": [["Sr", "2a", 0.25, 0.25, 0.1387], ["Sr", "2b", 0.25, 0.75, 0.4557], ["Cr", "4c", 0, 0, 0], ["Cr", "4e", 0.25, 0.0068, 0.5036], ["O", "4e", 0.25, 0.0915, 0.8346], ["O", "4e", 0.25, 0.5849, 0.1731], ["O", "8g", 0.003, 0.594, 0.6662]], "relaxed_in": "r²SCAN+U (U = 1 eV on Cr)", "starting_structure": "a measured one from the Crystallography Open Database"}, "ground_state": {"method": "r²SCAN+U", "program": "dft", "energy_above_hull_meV_per_atom": 0, "magnetic_order": "antiferromagnetic"}, "notes_on_the_results": {"notes": ["No barrier is given for interstitial O, since the search in the learned potential failed to reach the saddle of a hop that may decide the barrier. So DFT had no sound path to calculate. The search ran in the learned potential PET-OMat, in a supercell of 56 atoms that repeats every 7.8 Å, with the crystal's lattice held. The interstitial and its saddles were then relaxed again in a cell of 224 atoms (15.5 Å), whose energies are given. The potential has no notion of charge. The interstitial can rest in several forms. Form A is at (0.25, 0.25, 0.64), with 4 Sr at 2.44 to 2.78 Å, 2 Cr at 2.96 Å, 2 O at 2.26 Å and 4 more O at 2.89 Å. Form B, which is 0.07 eV higher, is at (0.75, 0.25, 0.03), with 2 Sr at 2.40 to 2.54 Å, 2 more Sr at 2.82 Å, 6 Cr at 3.32 to 3.87 Å, 2 O at 2.32 Å and 4 more O at 2.86 Å. Form C, which is 1.10 eV higher, is at (0.09, 0.15, 0.83), with 1 Cr at 1.98 Å and 1 O at 1.49 Å. Energies are counted from the interstitial's lowest form. The interstitial's lowest hops are one from form C to form C, in which 2 atoms move together, by 1.12 and 1.12 Å, with its saddle at 1.19 eV (0.86 in the smaller cell); one from form A to form B, of 3.55 Å in the ac plane, at 1.39 eV (1.17 in the smaller cell); one from form C to form C, in which 2 atoms move, but not in step, by 4.02 and 3.56 Å, at 1.58 eV in the smaller cell; one from form A to form C, in which 2 atoms move, but not in step, by 3.72 and 3.64 Å, at 1.67 eV; one from form C to form C, in which 2 atoms move, but not in step, by 4.99 and 1.12 Å, at 1.73 eV. A saddle that is given only for the smaller cell couldn't be followed into the larger. Of 80 candidate hops, 15 were followed to a saddle. The search dropped 3 of the 80 beforehand, for lying over about 5 eV halfway or for sliding to another resting place. As the potential relaxes them, without DFT, the hops that it followed to a saddle cross the crystal along a at 1.39 eV, which is at best an upper limit. That figure doesn't count as a value. Halfway along, and roughly relaxed by the potential in the smaller cell, one hop whose saddle wasn't reached lies at 0.79 eV. The search broke down there, so that is no result. Its band had its highest image at 5.21 eV when given up, which is no result either. Every barrier, place, length and energy here, but the perfect crystal's, comes from structures that the learned potential relaxed and DFT didn't. Fixed settings of the search for hops, unless a run says otherwise: BFGS relaxes the defect's forms to 0.015 eV/Å or for 150 steps, whichever comes first. Each hop is first relaxed halfway along, in up to 5 of the roomiest ways past the atoms in between. Only hops that may bear on a barrier, and a few more, get a band, by one of those ways. Another way gets one only if its middle lies below that band's top, so a lower way can be missed. A band starts with 5 to 9 images between its ends, and has springs of 1 eV/Å² and the improved tangent. FIRE moves it to 0.3 eV/Å or for 25 steps, and then, with its top image climbing and looser limits for the others, to 0.04 eV/Å or for 80 steps. A band that passes a resting place is split there. A top image that hasn't settled is then moved on its own, by BFGS. A hop is given up if its ends relax to other places, if over 0.12 eV/Å is left on its top image, or if an atom jumps over 2.2 Å between images. In a larger cell BFGS relaxes each form and saddle to 0.01 eV/Å or for 110 steps, with a saddle kept from moving along its unstable mode, or along its band if none is found. It counts as lost there if its fastest atom's distance to one of its 4 nearest neighbours changes by over 0.3 Å. Any band still running 120 minutes into the search is stopped, and so is any relaxation at 180 minutes. Fixed settings of the denser bands in PET-OMat: up to 12 hops that still have no saddle, and may decide the easiest path or the barrier that was asked for, get such bands from two starts, and keep the lower. Those have 7 to 35 images between their ends, whatever number the run has set, and springs of 5 eV/Å². FIRE moves them whole for up to 250 steps, and only then do their top images climb, by BFGS. They are given up 220 minutes into the search, and in this potential the search's other two limits on time are 180 minutes longer than usual. Within one search, any second potential only recalculates the energies, with no atom moved, and its figures aren't given here.", "The remaining notes are on the crystal's structure and ground state.", "In its magnetic order, a distortion shifts atoms by up to 0.04 Å, which is averaged out in the structure that is given."]}, "run_times": {"this_calculation": ["The learned potential PET-OMat, relaxations and nudged elastic bands for an interstitial's hops, then single points of the smaller cell in MACE-MPA-0 (57 atoms, at least 15 paths, minima and saddles relaxed again with 225 atoms): 5.1 h on 16 vCPUs (AMD EPYC)."]}}